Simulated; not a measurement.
{"formula": "Ir2FeAl", "space_group": "P4/mmm", "property": "magnetocrystalline anisotropy and orbital moments", "method": {"name": "r²SCAN with spin–orbit coupling, in the projected form, by second variation, summed by tetrahedra", "program": "dft", "known_error": "On 20 ferromagnetic metals in our tests, given their measured structures and orders, it had the measured easy direction for 16 and the anisotropy constant within a factor of two for 10, but another order can reverse its sign. r²SCAN has no unique form for spins that can tilt. On 60 random magnets with small cells, in the DFT code but with smearing, older PAW data and coarser k-meshes, the spin–orbit part in its multicollinear form, which we trust less, differed from the projected form's by a median of 21%, and had the other sign for 6. In the projected form, second variation came within 10% of self-consistent runs for 56 of the 58 of those that had both."}, "notes": ["In the calculated order, spins are opposed in all of the Fe–Fe pairs at 2.96 Å and in none at 4.26 Å. The real crystal's pattern can be another.", "With so heavy an element, second variation can be a third off a self-consistent result.", "The anisotropy is for 0 K, and includes the dipolar energy. We haven't tested the orbital moments against measurements.", "The remaining notes are on the crystal's structure and ground state.", "r²SCAN can give a metal moments that are too large, or that the real one lacks, and can choose the wrong order."], "values": {"anisotropy_constant_MJ_per_m3": 2.9, "anisotropy_energy_meV_per_magnetic_atom": 0.97, "easy_axis": "c", "direction_is_clear_of_the_k_point_error": true, "orbital_moments_μB": {"spins along c": {"Fe": 0.071, "Al": -0.001}, "spins along a": {"Fe": 0.078, "Al": -0.003}}}, "structure": {"cell": {"a": 4.261, "c": 2.958}, "sites": [["Ir", "2e", 0, 0.5, 0.5], ["Fe", "1a", 0, 0, 0], ["Al", "1c", 0.5, 0.5, 0]], "relaxed_in": "r²SCAN", "starting_structure": "a calculated one from the Alexandria database"}, "ground_state": {"method": "r²SCAN", "program": "dft", "energy_above_hull_meV_per_atom": 0, "magnetic_order": "antiferromagnetic"}, "notes_on_the_results": {"notes": ["Spin–orbit coupling is added to the collinear state by second variation. In r²SCAN the spin moments within atomic spheres are Fe ±3.35 μB.", "The easy axis is c. Spins at right angles to it, along a, cost 0.97 meV per magnetic atom more, so K = 2.90 MJ/m³, to within about 0.21 from the k-points and how they are summed.", "In meV per magnetic atom, the energy along a less that along c is made of +1.00 from spin–orbit coupling in second variation with smearing, +0.05 from removing the smearing and −0.08 from the dipolar fields between the atoms (without a sample's shape). Half the change in each element's spin–orbit energy is Ir +0.17, Fe +0.04, Al +0.00. That splits what two elements cause together equally between them, and would add up to the first part if second order were exact. Here the shares add up to +0.20, which is far from it, so they are at best a rough guide to which element causes the anisotropy.", "Orbital moments are means over a site's atoms, projected on orthogonalised (Löwdin) atomic orbitals, in second variation, and positive where parallel to the atom's spin.", "The dipolar part is summed over the spin density of the run without spin–orbit coupling. It leaves out each atom's field on itself, taking an atom to be all the points that lie nearest to it.", "In its projected form, r²SCAN sees the spin density only along the direction that is being tested, so a tilt of the spins away from that direction has no exchange field.", "By the DFT code's own check, second variation's spin–orbit part may be off even in sign, through terms of higher order in the coupling or too coarse a k-mesh.", "The finest k-mesh has 11,664 points. The directions' energies are summed on it by tetrahedra, which have no smearing but converge more slowly with the k-mesh. The density, the spin and orbital moments and the elements' shares have a Gaussian smearing of 0.1 eV. The PAW data and the cutoff, of 627 eV, are the defaults of the DFT code."]}, "run_times": {"this_property": ["r²SCAN single point (8 atoms, 432 k-points, spin-polarised): 17 s on 4 vCPUs (Intel Xeon).", "NumPy and SciPy, dipolar sum over the spin density: 4 s on 4 vCPUs (Intel Xeon).", "r²SCAN single point with force-theorem magnetic anisotropy, continued from the converged state, 2 runs (8 atoms, 432 k-points, spin-polarised): 2.6 min (3,456-point k-mesh for the non-self-consistent bands) and 7.1 min (11,664-point k-mesh for the non-self-consistent bands) on 4 vCPUs (Intel Xeon).", "Together these used 40 vCPU-minutes."]}}